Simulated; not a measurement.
{"formula": "Cs3RbAg2F9", "space_group": "P-3m1", "property": "magnetic ground state among collinear orders", "method": {"name": "r²SCAN", "program": "dft", "known_error": "On insulators without a U in our tests, it told rightly whether a magnet has a net moment or is an antiferromagnet in 124 of 135, missed measured ordered moments by 0.4 μB on average, and gave an order to 9 of 22 that really have none. Its competing phases and elements may have used any of our builds. Put on one zero, their energies agreed within 0.13 meV per atom in nine of ten, but about one magnetic run in fifty ended in another state."}, "notes": ["The moments are spins alone, and a site's is that within a sphere whose radius is about 0.4 of its atom's shortest bond.", "A label such as F1 counts that element's sites, in the structure's order."], "caution": "Some of these results are doubtful; see the notes after them.", "values": {"magnetic_order": "antiferromagnetic", "kind_of_order_is_decided_in_this_method": true, "net_moment_μB_per_formula_unit": 0.0, "site_moments_μB": {"Ag": [0.63, -0.63], "F1": [0.15, -0.15, 0.0], "F2": [0.15, -0.15, 0.07, -0.07]}, "list_of_orders": [{"order": "the ground state's order (spins opposed in 2/3 of the Ag–Ag pairs at 4.35 Å and 1/3 at 6.90 Å)", "energy_meV_per_magnetic_atom": -61}, {"order": "spins opposed in 2/3 of the Ag–Ag pairs at 4.35 Å and 2/3 at 6.90 Å", "energy_meV_per_magnetic_atom": -60}, {"order": "spins opposed in all of the Ag–Ag pairs at 4.35 Å and none at 6.90 Å (0.5 μB on Ag)", "energy_meV_per_magnetic_atom": -24}, {"order": "spins opposed in all of the Ag–Ag pairs at 4.35 Å and all at 6.90 Å (0.4 μB on Ag)", "energy_meV_per_magnetic_atom": -16.4}, {"order": "no moments", "energy_meV_per_magnetic_atom": 0}]}, "structure": {"cell": {"a": 6.437, "c": 8.108}, "sites": [["Cs", "1a", 0, 0, 0], ["Cs", "2d", "1/3", "2/3", 0.3345], ["Rb", "1b", 0, 0, 0.5], ["Ag", "2d", "1/3", "2/3", 0.8575], ["F", "3e", 0.5, 0, 0], ["F", "6i", 0.1812, 0.8188, 0.7047]], "relaxed_in": "r²SCAN", "starting_structure": "a calculated one from the Alexandria database"}, "ground_state": {"method": "r²SCAN", "program": "dft", "energy_above_hull_meV_per_atom": 24}, "notes_on_the_results": {"notes": ["By their coarse meshes of k-points, the list's energies can be several meV off.", "Spins are opposed in 2/3 of the Ag–Ag pairs at 4.38 Å. The spins form (101) layers 1.8 to 2.8 Å apart, two up and two down. The pairs that F bridges at over 140° are Ag–F–Ag at 4.38 Å (180°), 2/3 opposed.", "This is the lowest state found from 11 collinear starts. The list's distances and energies, per Ag, are from rougher runs with fewer k-points, on the structure relaxed from parallel spins. With the two compared states relaxed and with the full k-points, this state lies 96 meV per Ag below the state without moments. The list leaves out further states, from −6.7 up. In the list, the states at −24, −16.4 and 0 are metals.", "In its magnetic order, a distortion strains the crystal by up to 2.0% and shifts atoms by up to 0.05 Å, which is averaged out in the structure that is given. Before that averaging, Ag has 6 F at 2.06 to 2.25 Å.", "Without a U, the gap in r²SCAN of a compound with moments on an open d shell can be several times too narrow."]}}